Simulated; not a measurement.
{"formula": "K2MgBr2Cl2", "space_group": "I4/mmm", "property": "band gap", "method": {"name": "HSE06, without phonons or spin–orbit coupling, but for the values that name the coupling", "program": "dft"}, "notes": ["Coordinates of k are in the reciprocal axes of the conventional cell."], "values": {"band_gap_eV": 5.73, "gap_type": "indirect", "valence_top_at": "zone-boundary point k = (0.5, 0.5, 0)", "conduction_bottom_at": "Γ", "least_direct_gap_eV": 5.83, "least_direct_gap_at": "Γ", "band_gap_with_spin_orbit_eV": 5.67}, "structure": {"cell": {"a": 4.912, "c": 16.353}, "sites": [["K", "4e", 0, 0, 0.3621], ["Mg", "2a", 0, 0, 0], ["Br", "4e", 0, 0, 0.1637], ["Cl", "4c", 0, 0.5, 0]], "relaxed_in": "r²SCAN+rVV10", "starting_structure": "a calculated one, made by putting other elements into a structure from the Materials Project or the Crystallography Open Database and relaxing it with the learned potential PET-OMat"}, "ground_state": {"method": "r²SCAN+rVV10", "program": "dft", "energy_above_hull_meV_per_atom": 0, "band_gap_eV": 5.19, "magnetic_order": "none"}, "notes_on_the_results": {"notes": ["The gap with spin–orbit coupling is HSE06's, less the 0.06 eV that the coupling takes from the gap in r²SCAN on this structure.", "In r²SCAN the coupling makes the gap direct."], "on_the_method": {"known_error": "In our tests on ten ionic halides to which it gave 4 to 6 eV, HSE06 was 1.1 to 2.6 eV narrower than the measured band gap."}}, "run_times": {"this_property": ["HSE06 single point with band energies (7 atoms, 32 k-points, bands at 4 k-points): 7 s on 16 vCPUs (AMD EPYC).", "r²SCAN single point, 2 runs (7 atoms): 4 s (75 k-points) and 8 s (243 k-points) on 4 vCPUs (AMD EPYC).", "r²SCAN single point with band energies, 3 runs (7 atoms, 75 k-points): from 4 s (bands at 11 k-points) to 14 s (bands at 39 k-points) on 4 vCPUs (AMD EPYC), summing to 27 s.", "r²SCAN+SOC single point with band energies (7 atoms, 75 k-points, with a search for the band edges over many further k-points): 6 s on 16 vCPUs (AMD EPYC).", "Together these used 6.1 vCPU-minutes.", "Of these, the runs added for a study of the band edges with spin–orbit coupling (methods run: r²SCAN, r²SCAN+SOC) used 4.2 vCPU-minutes.", "A calculation may also rest on runs that weren't added for it."]}}